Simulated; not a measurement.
{"formula": "Ti6GaP2", "space_group": "P-62m", "property": "Bader charges", "method": {"name": "r²SCAN, with Bader's analysis of the density", "program": "our DFT code", "known_error": "In our tests on over 100 crystals, our DFT code's and VASP's mean charges of an element differed by 0.01 e in the median, and by about 0.3 e at most, in perchlorates, where our DFT code's match a calculation with all the electrons."}, "notes": ["A Bader charge is not an oxidation state: in a salt it's usually smaller, and in an alloy it also counts how the atoms share the space.", "Our own script averages the atoms' charges, and gives any maximum of the density on a bond between two like atoms of a non-metal or metalloid to those atoms.", "Electrons between the atoms, as in an electride, count as an atom's unless the density has a maximum there."], "values": {"mean_charges_e": {"Ti": 1.03, "Ga": -2.05, "P": -2.07}, "mean_basin_volumes_Å3": {"Ti": 11.9, "Ga": 21.5, "P": 22.4}}, "structure": {"cell": {"a": 6.722, "c": 3.524}, "sites": [["Ti", "3f", 0.4146, 0, 0], ["Ti", "3g", 0.7381, 0, 0.5], ["Ga", "1a", 0, 0, 0], ["P", "2d", "1/3", "2/3", 0.5]], "relaxed_in": "r²SCAN", "starting_structure": "a calculated one from the Open Quantum Materials Database"}, "ground_state": {"method": "r²SCAN", "program": "our DFT code", "energy_above_hull_meV_per_atom": 47, "magnetic_order": "none"}, "run_times": {"this_property": ["Our DFT code, r²SCAN single point with Bader charges (9 atoms, 896 k-points): 44 s on 4 vCPUs (AMD EPYC)."]}}